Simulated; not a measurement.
{"conductor": "RuAl (CsCl type)", "grain_boundary": "asymmetric 52.2° boundary (3 -4 0)/(2 -11 10) (Σ75)", "guest": "C", "series": ["One C atom in each repeat of the asymmetric 52.2° boundary (3 -4 0)/(2 -11 10) (Σ75) of RuAl (CsCl type)"], "method_of_the_energies": "Plane-wave PAW DFT in our DFT code, at 0 K, without vibrations or spin–orbit coupling. The periodic cell has 312 atoms, and two boundaries about 16 Å apart, which an inversion makes alike. r²SCAN relaxed its atoms (to 0.015 eV/Å, on a coarser mesh, and without the program's test for saddles) and its third vector. The energies are single points on a mesh of 16 k-points in the whole zone, in a single layer along the normal, with a Gaussian smearing of 0.15 eV extrapolated to none, and with the search for lower electronic states on. Those in PBEsol and RPBE are on r²SCAN's structures, scaled evenly to each method's own bulk volume. The plane waves fade out smoothly around 540 eV in r²SCAN, 510 eV in PBEsol and 510 eV in RPBE. The segregation energy is the cost of moving the guest to the boundary from the perfect crystal, so a negative one favours the boundary. In the perfect crystal the guest is taken as an added atom, and has the lowest of 2 forms that r²SCAN relaxed, in holes that a learned potential proposed. That cell is fixed, and has 144 sites and 70 k-points. Any of the host's formula units that are gained or lost count at the bulk's energy. The clean boundary has the same cutoffs and k-points.", "method_of_the_resistance": "Landauer transmission at zero bias between two semi-infinite perfect crystals, from plane-wave PAW DFT in our DFT code, in r²SCAN, PBEsol and LAK (the meta-GGA of Lebeda, Aschebrock and Kümmel), all on one structure. The junction's potential comes from a slab of 459 atoms, with about 15 Å or more of each crystal, k-points that span 38 Å or more, a Gaussian smearing of 0.1 eV and no search for lower electronic states. Each crystal's potential comes from a bulk run of its own. The plane waves fade out smoothly around 540 eV in r²SCAN, 510 eV in PBEsol and 570 eV in LAK. The conductance per area, G, is averaged over the electrons' energies at 300 K, with the atoms at rest, and is summed over 50 inequivalent k-points in r²SCAN, on a fixed mesh of 12×8. With G₁ and G₂ the perfect crystals' ballistic conductances, the specific resistance is 1/G − (1/G₁ + 1/G₂)/2, a formula that takes the arriving electrons' directions to be randomised. 1 fΩ m² is 10⁻¹⁵ Ω m². The junction is one boundary of the periodic cell, cut midway to the next on each side, and not relaxed again. The program's second, refined self-consistent run was left out.", "structure_found_by": "The clean boundary is the lowest that r²SCAN relaxed after a search on learned potentials. The learned potential PET-MAD relaxed one C atom in each of 222 of the boundary's holes, which gave 125 unlike sites that lie within 4 Å of its plane and beside a disturbed atom. This series takes that potential's three lowest, and others spread evenly over its ranks. This one was number 89 from the lowest, and r²SCAN relaxed it, with no annealing. The guests repeat with the cell.", "tests": "For three lone O and C atoms at such boundaries in Ru and Cu, finer meshes at the boundary changed the segregation energy by at most 0.025 eV (2.5%). A finer sum over k-points, with 15 Å of each crystal in place of 11, changed the added resistance by at most 3% of itself. Thicker grains weren't tested with a guest. Without one, grains about 1.7 times as thick changed the resistance by 7% in MoSi2, by 4% in Cu and by under 2% in seven other conductors. On 15 ordered grain boundaries in 11 conductors, 25 Å of each crystal in the slab changed the resistance by at most 0.5%. As a second code, SIESTA with TBtrans repeated 21 of our smaller general boundaries and faults in PBEsol, on the same structures and by the same formula. Of those, 9 had guests, and all were drawn at random. Our DFT code's whole resistance differed from SIESTA's by a median 0.9%, and by at most 19%.", "lab_check": "We found no usable measurement of what a known amount of an impurity adds to a boundary's resistance. On elemental metals' clean boundaries this method missed its lab check, as in earlier studies, since real polycrystals resisted up to several times as much. These energies haven't been compared with measurements.", "geometry": {"chosen": "At random, from the boundaries with unlike planes on the two sides that fit a small periodic cell, are turned by over 15° and lie over 10° from a symmetric one, leaving out those near Σ3 to Σ11. It stands for a general boundary, but isn't a draw from a real film's.", "lower grain": {"plane": "(3 -4 0)", "along_x": "[0 0 -1]"}, "upper grain": {"plane": "(2 -11 10)", "along_x": "[-1 -2 -2]"}, "disorientation_deg": 52.2, "that_smallest_equivalent_rotation's_axis_from_the_boundary's_normal_deg": 90, "sigma": 75, "largest_strain_of_either_grain_in_the_plane_percent": 0.0, "r²SCAN_lattice_constants_A": [2.983, 2.983, 2.983]}, "guests_per_nm2": 0.75, "segregation_energy_eV": {"r²SCAN": 0.61, "PBEsol": 0.57, "RPBE": 0.47}, "resistance": {"r²SCAN": {"specific_resistance_fOhm_m2": 1.47, "conductance_per_fOhm_m2": 0.4541, "perfect_crystal's_ballistic_conductance_per_fOhm_m2": {"lower grain": 1.36, "upper grain": 1.36}, "percent_of_channels_reflected": {"lower grain": 66.6, "upper grain": 66.7}, "percent_that_must_reflect_for_want_of_a_channel_at_the_same_wavevector_of_this_cell": {"lower grain": 4.0, "upper grain": 4.0}, "change_in_the_resistance_on_every_other_k_point_percent": -0.7}, "PBEsol": {"specific_resistance_fOhm_m2": 1.4, "conductance_per_fOhm_m2": 0.4698, "perfect_crystal's_ballistic_conductance_per_fOhm_m2": {"lower grain": 1.36, "upper grain": 1.37}, "percent_of_channels_reflected": {"lower grain": 65.5, "upper grain": 65.6}, "percent_that_must_reflect_for_want_of_a_channel_at_the_same_wavevector_of_this_cell": {"lower grain": 4.0, "upper grain": 4.0}, "change_in_the_resistance_on_every_other_k_point_percent": -0.7}, "LAK": {"specific_resistance_fOhm_m2": 1.55, "conductance_per_fOhm_m2": 0.4368, "perfect_crystal's_ballistic_conductance_per_fOhm_m2": {"lower grain": 1.35, "upper grain": 1.36}, "percent_of_channels_reflected": {"lower grain": 67.7, "upper grain": 67.9}, "percent_that_must_reflect_for_want_of_a_channel_at_the_same_wavevector_of_this_cell": {"lower grain": 4.0, "upper grain": 4.0}, "change_in_the_resistance_on_every_other_k_point_percent": 0.0}}, "its_range_across_methods_as_percent_of_their_mean": 10.6, "resistivity_that_one_such_boundary_across_a_line_every_10_nm_would_add_uOhm_cm": {"r²SCAN": 14.7, "PBEsol": 14.0, "LAK": 15.5}, "the_clean_boundary": {"r²SCAN_energy_J_m2": 1.7, "specific_resistance_fOhm_m2": {"r²SCAN": 1.34, "PBEsol": 1.28, "LAK": 1.41}}, "added_resistance": {"fOhm_m2": {"r²SCAN": 0.127, "PBEsol": 0.116, "LAK": 0.139}, "as_percent_of_the_clean": {"r²SCAN": 9.5, "PBEsol": 9.1, "LAK": 9.8}, "agreement": "Every method has the resistance rise.", "fOhm_m2_on_every_other_k_point": {"r²SCAN": 0.125, "PBEsol": 0.114, "LAK": 0.139}}, "the_boundary": {"about": "In r²SCAN, against the perfect crystal with as many atoms. An atom is disturbed if its dozen or so nearest neighbours lie, as a root mean square, over 0.26 Å from their places on either side, where one of the wrong element counts as missing. Those counts, the distances and the holes are of the host's atoms alone. A guest's neighbours reach to 1.25 times its shortest bond to another element, allowing for the atoms' sizes.", "guests": [{"height_over_the_boundary's_plane_A": -1.6, "neighbours_A": [["Ru", 1.8], ["Ru", 1.82]], "Voronoi_volume_A3": 9.5}], "the_guest_in_the_bulk": {"sort": "an added atom", "neighbours_A": [["Al", 1.93], ["Al", 1.93], ["Ru", 2.02], ["Ru", 2.02], ["Ru", 2.02], ["Ru", 2.02]], "Voronoi_volume_A3": 7.9}, "farthest_that_a_host_atom_moved_A": 0.38, "with_the_guests": {"repeat's_area_A2": 133.5, "excess_volume_A3_per_A2": 0.43, "disturbed_atoms_per_nm2": 36.7, "thickness_of_their_layer_A": 5.7, "change_in_pairs_within_2.78_A_per_nm2": {"Al–Al": 6.0, "Al–Ru": -36.0, "Ru–Ru": 10.5}, "shortest_distances_A": {"Al–Al": {"here": 2.53, "in_the_bulk": 2.98}, "Al–Ru": {"here": 2.39, "in_the_bulk": 2.58}, "Ru–Ru": {"here": 2.37, "in_the_bulk": 2.98}}, "roomiest_hole's_distance_to_its_atoms_A": {"here": 2.23, "in_the_bulk": 1.67}}, "clean": {"repeat's_area_A2": 133.5, "excess_volume_A3_per_A2": 0.36, "disturbed_atoms_per_nm2": 35.2, "thickness_of_their_layer_A": 5.2, "change_in_pairs_within_2.78_A_per_nm2": {"Al–Al": 6.7, "Al–Ru": -33.0, "Ru–Ru": 10.5}, "shortest_distances_A": {"Al–Al": {"here": 2.46, "in_the_bulk": 2.98}, "Al–Ru": {"here": 2.38, "in_the_bulk": 2.58}, "Ru–Ru": {"here": 2.37, "in_the_bulk": 2.98}}, "roomiest_hole's_distance_to_its_atoms_A": {"here": 2.21, "in_the_bulk": 1.67}}}, "structure": {"repeat_in_the_plane_A": [[8.9491, 0.0, 0.0], [-2.983, 14.9152, 0.0]], "lower_crystal": {"fills_the_heights_below_A": -0.149, "vectors_A": [[-2.983, 0.0, 0.0], [0.0, -14.9152, 0.0], [0.0, -4.1763, 0.5966]], "atoms_A": [["Ru", 4.475, 7.458, 0.0], ["Al", 2.983, 9.546, -0.298]]}, "atoms_between_A": [["Ru", 4.476, 7.457, -0.002], ["Ru", -1.492, 7.458, 0.0], ["Ru", 1.49, 7.459, 0.002], ["Al", 2.983, 5.364, 0.265], ["Al", 5.972, 5.366, 0.281], ["Al", -0.002, 5.366, 0.283], ["Ru", 1.486, 3.274, 0.61], ["Ru", 4.473, 3.284, 0.616], ["Ru", 7.46, 3.282, 0.618], ["Al", -0.015, 1.196, 0.913], ["Al", 5.969, 1.203, 0.922], ["Al", 2.983, 1.202, 0.928], ["Ru", 1.49, 14.023, 1.17], ["Ru", 4.464, 14.022, 1.171], ["Ru", -1.494, 14.025, 1.18], ["Al", -0.007, 11.933, 1.461], ["Al", 2.977, 11.927, 1.475], ["Al", 5.973, 11.935, 1.482], ["Ru", 1.478, 9.843, 1.798], ["Ru", -1.485, 9.843, 1.805], ["Ru", 4.49, 9.852, 1.807], ["Al", -0.002, 7.746, 2.087], ["Al", 3.009, 7.759, 2.087], ["Al", 5.971, 7.754, 2.095], ["Ru", 1.516, 5.656, 2.348], ["Ru", 4.479, 5.649, 2.356], ["Ru", 7.452, 5.651, 2.363], ["Al", 2.97, 3.566, 2.711], ["Al", 5.97, 3.574, 2.723], ["Al", -0.002, 3.58, 2.724], ["Ru", 1.459, 1.491, 3.007], ["Ru", 4.476, 1.501, 3.015], ["Ru", 7.446, 1.498, 3.031], ["Al", 5.939, 14.31, 3.255], ["Al", 0.001, 14.33, 3.262], ["Al", 2.958, 14.319, 3.266], ["Ru", 1.464, 12.228, 3.547], ["Ru", -1.479, 12.232, 3.565], ["Ru", 4.467, 12.228, 3.566], ["Al", 2.962, 10.142, 3.858], ["Al", 6.02, 10.146, 3.906], ["Al", -0.011, 10.145, 3.942], ["Ru", 1.519, 8.057, 4.144], ["Ru", -1.475, 8.053, 4.181], ["Ru", 4.505, 8.069, 4.21], ["Al", 0.033, 5.948, 4.346], ["Al", 5.941, 5.948, 4.417], ["Al", 3.051, 5.953, 4.418], ["Ru", 4.459, 3.851, 4.814], ["Ru", 1.489, 3.877, 4.833], ["Ru", 7.452, 3.875, 4.853], ["Al", 2.934, 1.802, 5.074], ["Al", 5.946, 1.811, 5.162], ["Al", -0.029, 1.816, 5.169], ["Ru", -1.535, 14.628, 5.319], ["Ru", 4.435, 14.62, 5.362], ["Ru", 1.455, 14.656, 5.377], ["Al", 2.854, 12.583, 5.584], ["Al", 6.045, 12.551, 5.619], ["Al", 0.008, 12.515, 5.647], ["Ru", 4.462, 10.55, 5.943], ["Ru", 1.534, 10.445, 6.016], ["Ru", -1.489, 10.444, 6.116], ["Al", 0.075, 8.37, 6.213], ["Al", 3.009, 8.328, 6.243], ["Al", 6.067, 8.297, 6.303], ["Ru", 7.546, 6.18, 6.405], ["Ru", 1.529, 6.222, 6.418], ["Ru", 4.555, 6.2, 6.6], ["Al", 5.888, 4.086, 6.913], ["Al", 2.967, 4.172, 6.943], ["Al", 0.036, 4.092, 6.983], ["Al", 2.862, -0.017, 7.271], ["Al", 8.875, -0.003, 7.329], ["Ru", 4.304, 2.106, 7.332], ["Ru", 1.48, 2.083, 7.357], ["Al", 5.912, 0.089, 7.389], ["Ru", 7.407, 2.153, 7.455], ["C", 4.622, 9.565, 7.462], ["Ru", 4.401, 12.744, 7.616], ["Ru", -1.488, 12.851, 7.819], ["Ru", 1.466, 12.871, 7.875], ["Al", 0.115, 10.717, 8.112], ["Al", 2.895, 10.768, 8.223], ["Al", 0.139, 6.458, 8.359], ["Al", 2.951, 6.489, 8.389], ["Ru", 1.613, 8.609, 8.428], ["Al", 6.281, 6.31, 8.441], ["Ru", -1.235, 8.516, 8.441], ["Al", 6.242, 10.655, 8.584], ["Ru", 4.734, 8.307, 8.75], ["Ru", 1.199, 0.37, 9.509], ["Ru", 5.708, 13.187, 9.571], ["Ru", 4.335, 4.727, 9.573], ["Ru", 3.259, 13.851, 9.576], ["Ru", 5.269, 1.675, 9.6], ["Al", 0.709, 14.564, 9.641], ["Al", 2.769, 2.581, 9.648], ["Ru", 0.224, 3.181, 9.648], ["Al", 7.704, 1.07, 9.76], ["Al", 6.726, 3.753, 9.896], ["Al", 1.556, 5.271, 10.377], ["Ru", -1.059, 6.011, 10.412], ["Ru", 2.936, 7.465, 10.624], ["Al", 0.408, 8.108, 10.676], ["Ru", 1.984, 10.202, 10.695], ["Ru", 6.844, 8.899, 10.746], ["Al", 5.428, 6.75, 10.809], ["Al", 4.431, 9.514, 11.001], ["Al", -0.437, 10.851, 11.125], ["Ru", 6.073, 11.519, 11.215], ["Ru", 1.204, 12.817, 11.274], ["Al", 3.628, 12.193, 11.374], ["Al", -1.26, 13.626, 11.474], ["Ru", 3.13, 0.857, 11.677], ["Ru", 5.158, 14.381, 11.693], ["Al", 5.607, 0.148, 11.744], ["Al", 0.658, 1.598, 11.778], ["Al", 4.637, 2.916, 11.868], ["Ru", 7.11, 2.221, 11.94], ["Ru", 2.168, 3.595, 12.03], ["Al", -0.339, 4.267, 12.193], ["Ru", 6.077, 4.945, 12.336], ["Al", 3.562, 5.674, 12.42], ["Ru", 1.051, 6.414, 12.553], ["Al", 7.478, 7.138, 12.694], ["Al", 2.484, 8.553, 12.865], ["Ru", 4.963, 7.816, 12.9], ["Ru", 0.023, 9.187, 12.95], ["Al", 6.522, 9.857, 13.193], ["Ru", 4.044, 10.578, 13.208], ["Al", 1.557, 11.249, 13.27], ["Ru", -0.918, 11.976, 13.357], ["Al", 5.554, 12.653, 13.559], ["Ru", 3.081, 13.36, 13.574], ["Al", 0.617, 14.051, 13.585], ["Ru", -1.883, 14.764, 13.718], ["Ru", 5.066, 1.257, 13.926], ["Al", 7.535, 0.564, 13.931], ["Al", 2.596, 1.924, 13.991], ["Ru", 0.129, 2.615, 14.102], ["Al", 6.59, 3.3, 14.254], ["Ru", 4.093, 3.991, 14.26], ["Al", 1.602, 4.693, 14.38], ["Ru", -0.9, 5.397, 14.51], ["Al", 5.565, 6.066, 14.657], ["Ru", 3.051, 6.805, 14.726], ["Al", 0.556, 7.512, 14.854], ["Ru", 7.024, 8.182, 15.002], ["Ru", 2.043, 9.586, 15.155], ["Al", 4.527, 8.919, 15.158], ["Al", -0.436, 10.282, 15.282], ["Ru", 6.033, 10.98, 15.415], ["Al", 3.545, 11.67, 15.483], ["Ru", 1.06, 12.366, 15.525], ["Al", -1.421, 13.067, 15.654], ["Ru", 5.047, 13.764, 15.795], ["Al", 2.568, 14.453, 15.844]], "upper_crystal": {"fills_the_heights_above_A": 15.893, "vectors_A": [[-8.9491, 0.0, 0.0], [2.983, -14.9152, 0.0], [3.9774, 1.3921, 0.1989]], "atoms_A": [["Ru", 8.037, -1.159, 15.744], ["Al", 5.551, -0.463, 15.844]]}}, "run_times": ["relaxations of the guest in the boundary's holes, on the learned potential PET-MAD (312 atoms): 1,331 s on 32 vCPUs (AMD EPYC).", "r²SCAN relaxation of the boundary with its guest, in our DFT code (312 atoms): 414 s on 32 vCPUs (Intel Xeon).", "r²SCAN single points of the grains' perfect crystals, in our DFT code, 2 runs (2 atoms): 7 to 11 s each on one H200.", "r²SCAN relaxation of the clean boundary, in our DFT code (310 atoms): 16 s on one H200.", "relaxations of the guest in the perfect crystal's holes, on the learned potential PET-MAD (145 atoms): 98 s on 32 vCPUs (AMD EPYC).", "r²SCAN relaxation of the guest in the perfect crystal, in our DFT code, 2 runs (145 atoms): 13 to 14 s each on one H200.", "r²SCAN single point of the perfect supercell, in our DFT code, 2 runs (144 atoms): 10 to 57 s each on one H200.", "r²SCAN single point of the guest in the perfect crystal, in our DFT code (145 atoms): 65 s on one H200.", "PBEsol relaxation of the bulk, in our DFT code (2 atoms): 6 s on 16 vCPUs (AMD EPYC).", "PBEsol single point of the guest in the perfect crystal, in our DFT code (145 atoms): 35 s on one H200.", "PBEsol single point of the perfect supercell, in our DFT code (144 atoms): 30 s on one H200.", "RPBE relaxation of the bulk, in our DFT code (2 atoms): 6 s on 16 vCPUs (AMD EPYC).", "RPBE single point of the guest in the perfect crystal, in our DFT code (145 atoms): 37 s on one H200.", "RPBE single point of the perfect supercell, in our DFT code (144 atoms): 30 s on one H200.", "r²SCAN single point of the bicrystal with its guests, in our DFT code (312 atoms): 178 s on one H100.", "PBEsol single point of the bicrystal with its guests, in our DFT code (312 atoms): 78 s on one H100.", "PBEsol single points of the grains' perfect crystals, in our DFT code (2 atoms): 10 s on one H200.", "RPBE single point of the bicrystal with its guests, in our DFT code (312 atoms): 77 s on one H100.", "RPBE single points of the grains' perfect crystals, in our DFT code (2 atoms): 10 s on one H200.", "r²SCAN single point of the bicrystal, in our DFT code (310 atoms): 264 s on one H100.", "PBEsol single point of the bicrystal, in our DFT code (310 atoms): 63 s on one H200.", "RPBE single point of the bicrystal, in our DFT code (310 atoms): 69 s on one H200.", "r²SCAN transmission in our DFT code (459 atoms): 858 s on one H100.", "PBEsol transmission in our DFT code (459 atoms): 724 s on one H100.", "LAK transmission in our DFT code (459 atoms): 942 s on one H100.", "r²SCAN transmission in our DFT code (458 atoms): 410 s on one H200.", "PBEsol transmission in our DFT code (458 atoms): 364 s on one H200.", "LAK transmission in our DFT code (458 atoms): 441 s on one H200.", "r²SCAN relaxation of the boundary with its guests taken out again, in our DFT code (310 atoms): 19 s on one H100."]}